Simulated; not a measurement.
{"fragment": "cyclo[CCH2CH2CH(O)CHCH2CH2CH]", "formula": "C8H11O", "face": "Rh(111)", "about": "Part of a network of reactions for the thermal atomic layer deposition of Rh on itself. The slab was cut from the crystal at rev-vdW-DF2's lattice (a = 3.811 Å), and is 6.6 Å thick, with its lowest 50% of atoms held. In rev-vdW-DF2's tests of this slab with Cl, CO and an adatom, a finer k-mesh than the energies' moved an energy of adsorption by up to 0.01 eV (0.6%), a wider cell (where the site was the same) by 0.04 eV (2.1%), and more held layers by 0.06 eV (3.0%), where the percentages are of those energies' mean size. The clean slab has no moment in rev-vdW-DF2, but r²SCAN+rVV10 has a magnetic state that is 3 meV an atom lower, which isn't used.", "method": "Plane-wave PAW DFT. rev-vdW-DF2 made the structures and vibrations, from starts that learned potentials proposed, and r²SCAN+rVV10, optB88-vdW and RPBE are single points on those structures. optB88-vdW is close kin to rev-vdW-DF2, so their agreement shows little, and RPBE has no dispersion, so it binds large fragments too weakly. A star marks what is adsorbed. Each fragment is alone in its cell on a clean face, where a film that grows is crowded and rough. Energies are electronic, with no zero-point energy unless they say so. The slab is Rh64, with its lowest 32 atoms held, in a cell of 1.01 nm² by 25 Å, with a dipole correction. Its k-mesh is 2×2 shifted for structures and 3×3 shifted for energies, which are extrapolated from a Gaussian smearing of 0.2 eV. Each energy had a search for lower electronic states. rev-vdW-DF2's also tested for a magnet, and the other methods have spin only where it found one. Free molecules and solids were relaxed in rev-vdW-DF2 too, in cells and meshes of their own, and each method has one cutoff for them and the slab. Atoms count as bonded within 1.22 times the sum of their covalent radii plus 0.1 Å, and hollows of different stacking aren't told apart. Wavenumbers are with the slab held still, so by the reduced mass the stretch of a bond to one of its atoms is too low, by up to about half where that atom is much the lighter.", "search": "The learned potential PET-MAD relaxed 112 starts, which were made by docking it at random sites. It then tried 96 changes to the lowest. Another learned potential relaxed 144 more starts. DFT relaxed 5 of the proposed structures.", "known_errors": ["Against 9 binding energies of H, O and small molecules on Ru, Rh and Ir, derived from measurements, the mean absolute error was 0.33 eV (29% of the mean size) in rev-vdW-DF2, 0.49 (43%) in r²SCAN+rVV10, 0.33 (29%) in optB88-vdW and 0.29 (25%) in RPBE. In rev-vdW-DF2, all of them were too strong. RPBE's error is mostly that of NH₃ and two alkanes, which it binds too weakly or not at all. In rev-vdW-DF2, 7 differences between them of over 0.2 eV (0.61 on average) were 25% off, and 100% had the right sign. So rev-vdW-DF2 missed our pass mark (0.2 eV and 25%, with differences under 50% off and 85% right in sign). Trends between faces are barely tested. No measured case had a halogen, a precursor or a large ligand, or was on Mo or a compound.", "A random 75 early fragments were searched again, about three times as hard and from another seed. In rev-vdW-DF2 that found a state over 0.1 eV lower (3% of a mean formation energy) in 6 of them, by at most 0.8 eV. The larger ones among them had had about 50 to 65 starts on PET-MAD, where later ones have 112."], "first_starts_that_became_something_else_on_PET-MAD": {"cyclo[C(O)CH2CH2CCHCH2CH2CH]* + H*": 16, "cyclo[CCCH2CH2CH(O)CHCH2CH2]* + H*": 11, "[C]1[CH][CH2][CH2][CH]2[O][CH]2[CH2][CH2]1*": 6, "cyclo[C(O)CH2CH2CCHCH2CH2CH2]*": 6, "others": 17}, "formation_energy_eV": {"reaction": "H2O(g) + 8 CH4(g) → cyclo[CCH2CH2CH(O)CHCH2CH2CH]* + 11.5 H2(g)", "rev-vdW-DF2": 7.0, "r²SCAN+rVV10": 7.61, "optB88-vdW": 7.04, "RPBE": 10.63, "range": "3.63 eV, 45% of their mean size (0.61 eV without RPBE)", "signs": "agree"}, "in_rev-vdW-DF2": {"bonded": "O to 1 Rh; C to 2 Rh (×2); H to 1 Rh; C to 1 Rh", "bonds_to_the_slab_Å": {"O1–Rh(s)": [1.98], "C4–Rh(s)": [2.13, 2.42], "H5–Rh(s)": [1.8], "C12–Rh(s)": [2.12], "C14–Rh(s)": [2.02, 2.08]}, "own_bonds_Å": {"O1–C2": 1.41, "C2–C4": 1.53, "C4–H5": 1.18, "C4–C6": 1.53, "C6–C9": 1.53, "C9–C12": 1.52, "C12–C14": 1.47, "C14–C15": 1.51, "C2–C18": 1.54, "C15–C18": 1.53}, "bader_charge_e": -0.64, "bader_charges_e": {"O1": -0.94, "C2": 0.54, "C4": -0.15, "C6": 0.02, "C9": 0.05, "C12": -0.08, "C14": -0.19, "C15": 0.04, "C18": 0.04}, "work_function_eV": {"clean": 5.43, "with_it": 4.33}, "d_band_centre_of_the_bonded_atoms_when_clean_eV": -1.77, "largest_move_of_a_slab_atom_Å": 0.24, "wavenumbers_cm-1": "92 107 132 189 208 249 258 292 331 335 381 427 444 495 513 606 630 680 761 786 797 825 847 890 917 941 949 982 1019 1034 1064 1081 1115 1140 1154 1171 1192 1228 1241 1246 1265 1275 1311 1313 1386 1402 1409 1436 1469 2063 2636 2672 2777 2875 2883 2896 2904 2951 2957 2989", "poses_and_their_eV_above_it_on_the_structures_mesh": [["O to 1 Rh; C to 2 Rh (×2); H to 1 Rh; C to 1 Rh", 0.0], ["O to 1 Rh; C to 2 Rh (×2); H to 1 Rh; C to 1 Rh", 0.02], ["O to 1 Rh; C to 2 Rh (×2); H to 1 Rh; C to 1 Rh", 0.21], ["O to 2 Rh; C to 1 Rh (×2); C to 2 Rh", 0.28]], "structure_Å": "O1 0.00 0.00 2.05; C2 0.18 1.18 2.80; H3 -0.62 1.18 3.58; C4 -0.01 2.45 1.96; H5 -1.18 2.41 1.81; C6 0.14 3.79 2.70; H7 -0.36 4.59 2.08; H8 -0.47 3.77 3.62; C9 1.55 4.29 3.04; H10 1.53 5.39 3.13; H11 1.85 3.92 4.05; C12 2.66 3.88 2.08; H13 3.64 4.25 2.45; C14 2.71 2.46 1.68; C15 2.76 1.31 2.66; H16 3.66 1.42 3.30; H17 2.92 0.34 2.12; C18 1.52 1.15 3.55; H19 1.58 0.18 4.07; H20 1.50 1.93 4.33; Rh(s) -0.10 -0.01 0.08; Rh(s) -1.46 2.37 0.02; Rh(s) 1.22 2.34 0.23; Rh(s) 2.59 4.69 0.12; Rh(s) 3.92 2.33 0.07"}, "run_times": ["a search for a fragment's poses with the learned potential PET-MAD (84 atoms): 684 s on 16 vCPUs (AMD EPYC).", "relaxations with a learned potential, and not DFT (84 atoms): 19 s on one shared H100.", "rev-vdW-DF2 relaxation of a slab, 6 runs (64 to 84 atoms): 27 to 485 s each on 16 vCPUs (AMD EPYC, Intel Xeon).", "rev-vdW-DF2 single point on a slab, with a search for lower electronic states, 3 runs (64 to 84 atoms): 18 to 349 s each on 16 vCPUs (AMD EPYC).", "r²SCAN+rVV10 single point on a slab, with a search for lower electronic states, 2 runs (64 to 84 atoms): 101 to 160 s each on 16 vCPUs (AMD EPYC).", "optB88-vdW single point on a slab, with a search for lower electronic states, 2 runs (64 to 84 atoms): 40 to 466 s each on 16 vCPUs (AMD EPYC, Intel Xeon).", "RPBE single point on a slab, with a search for lower electronic states, 2 runs (64 to 84 atoms): 29 to 44 s each on 16 vCPUs (AMD EPYC).", "rev-vdW-DF2 force constants of an adsorbate by finite differences in the DFT code, 4 runs (84 atoms): 412 to 1,797 s each on 16 vCPUs (AMD EPYC, Intel Xeon)."]}